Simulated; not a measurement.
{"formula": "YbTe", "space_group": "Fm-3m", "property": "orbital make-up of the electronic states", "method": {"name": "r²SCAN+rVV10, with Löwdin's projections of the states", "program": "our DFT code", "known_error": "In our tests on 61 crystals, our DFT code and VASP agreed within 0.05 eV on a centre and 1 point on a share nine times in ten, but another choice of orbitals often changes a share by 10 to 60% of itself, and typically moves a centre by 0.1 eV, or by 0.3 for an early metal's d and 0.7 for a metal's p."}, "notes": ["Our DFT code projects the states on free atoms' orbitals, made orthogonal by Löwdin's method, and our own script averages over energy, so counts and shares are approximate.", "A shell's centre is the mean energy of the middle 80% of its filled states, over all its element's atoms, and its marks are the means around their 10% and 90% points. Its count includes its share of the bonds, so a formally empty shell has one too.", "Energies are from the Fermi level, and states are counted down to −12 eV, or −17 for Yb 5d, Te 5s and Te 5p. A shell may have gaps between its marks, so its centre is a mean and needn't be a level. Weight in a distant band can pull a mark far out, and the centre too.", "Densities of states are of both spins, and are converged to about 5%, except beside narrow peaks and in dips. Those at the Fermi level are averaged over about 0.1 eV, so beside a steep edge they take in its tail.", "Most metals' empty p shells aren't projected on, so their neighbours' counts and shares take in part of that weight.", "The d shell of Yb is wide enough to take in part of the neighbours' states, so its weight in the filled states and at the Fermi level can be too high.", "These states are calculated without spin–orbit coupling, which would split Te 5p and Yb 4f.", "The remaining notes are on the crystal's structure and ground state.", "r²SCAN binds trivalent Yb too weakly, by about 0.6 eV for each Yb atom beyond its usual error, and divalent YbCl₂ by 0.4, in our tests against measurement."], "caution": "Some of these results are doubtful; see the notes after them.", "values": {"filled_shells": {"Yb 5d": {"electrons_per_atom": 1.7, "centre_eV": null, "lower_mark_eV": null, "upper_mark_eV": -1.6}, "Yb 4f": {"electrons_per_atom": 13.9, "centre_eV": -0.23, "lower_mark_eV": -0.3, "upper_mark_eV": -0.2}, "Te 5s": {"electrons_per_atom": 1.5, "centre_eV": -12.15, "lower_mark_eV": -12.5, "upper_mark_eV": -11.8}, "Te 5p": {"electrons_per_atom": 4.5, "centre_eV": -3.74, "lower_mark_eV": -5.0, "upper_mark_eV": -2.9}}, "states_at_the_fermi_level_per_eV_per_atom": 0.44, "mean_states_per_eV_per_atom_in_ranges_from_the_fermi_level": {"−1.5 to 0 eV": 4.67, "−0.3 to 0 eV": 22.02, "0 to 0.3 eV": 0.14, "0 to 1.5 eV": 0.26}, "shares_at_the_fermi_level_percent": {"Yb 4f": 92, "Yb 5d": 4, "Te 5p": 3}, "states_at_the_fermi_level_per_eV_per_atom_of_its_element": {"Yb 5d": 0.038, "Yb 4f": 0.81, "Te 5s": 0.0, "Te 5p": 0.026}}, "structure": {"cell": {"a": 6.226}, "sites": [["Yb", "4a", 0, 0, 0], ["Te", "4b", 0.5, 0.5, 0.5]], "relaxed_in": "r²SCAN+rVV10", "starting_structure": "a measured one from the Crystallography Open Database"}, "ground_state": {"method": "r²SCAN+rVV10", "program": "our DFT code", "energy_above_hull_meV_per_atom": 0, "magnetic_order": "none"}, "notes_on_the_results": {"notes": ["Part of Yb 5d lies far down, among the s bands, which pull its lower mark down to −12.1 eV, and can pull its centre too, which comes out at −5.21 eV, so neither is given as a value.", "Averaged over about 0.1 eV, the curve that gives the ranges' means has 1.026 at its own Fermi level, so the figures at the Fermi level depend much on how the states are smeared and sampled.", "Within 1.5 eV of the Fermi level the density of states, per eV and atom and averaged over about 0.1 eV, is highest (33.45) at −0.25 eV. It stays above half of that from −0.33 to −0.12 eV. Unaveraged, it is under 0.002, as in a gap or a very light band, from about −2.07 to −0.37 eV.", "The remaining notes are on the crystal's structure and ground state.", "Its volume ends 6% smaller than in the measured structure from which it began, which is beyond the usual error.", "r²SCAN puts ytterbium's filled 4f states too high, which often closes a gap. In that functional the crystal's electrons nearly fill whole bands, so the real one may well be a semiconductor.", "Spin–orbit coupling takes the ground state's density of states at the Fermi level from 0.44 to 3.28 per eV per atom. So large a change may come from a sharp peak, and is then unreliable."]}, "run_times": {"this_property": ["Our DFT code, r²SCAN+rVV10 single point with density of states (2 atoms, 10×10×10 k-mesh, 18×18×18 k-mesh for the density of states): 10 s on 4 vCPUs (AMD EPYC)."]}}